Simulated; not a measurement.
{"formula": "Rb3P2Br9", "space_group": "P-3m1", "property": "spin–orbit splittings at the band edges", "method": {"name": "r²SCAN with spin–orbit coupling", "program": "dft", "known_error": "In our tests on 11 semiconductors with no atom heavier than tellurium, r²SCAN's split-off energies were typically 5% under the measured ones (in Carrier and Wei, arXiv:cond-mat/0403409), while its gaps are usually too narrow, and its spin splittings have had only one test against measurement (Sakano et al., arXiv:1205.3005)."}, "notes": ["The bands, and so the gap, were made self-consistent with spin–orbit coupling, with no atom moved.", "The crystal has an inversion, which with time reversal keeps every level twofold, so no band's spins are split.", "The remaining notes are on the crystal's structure and ground state.", "The gap of a halide in r²SCAN+rVV10 is typically 25 to 35% too narrow, by our tests."], "values": {"r²SCAN_gap_without_the_coupling_eV": 1.61, "r²SCAN_gap_with_the_coupling_eV": 1.59, "valence_top_at": "Γ", "conduction_bottom_at": "Γ", "valence_spin_splitting_meV": 0, "valence_spin_splitting_coefficient_α_eV_Å": 0, "conduction_spin_splitting_meV": 0, "conduction_spin_splitting_coefficient_α_eV_Å": 0}, "structure": {"cell": {"a": 7.41, "c": 9.08}, "sites": [["Rb", "1a", 0, 0, 0], ["Rb", "2d", "1/3", "2/3", 0.3176], ["P", "2d", "1/3", "2/3", 0.8102], ["Br", "3e", 0.5, 0, 0], ["Br", "6i", 0.175, 0.825, 0.6678]], "relaxed_in": "r²SCAN+rVV10", "starting_structure": "a calculated one, made by putting other elements into a structure from the Materials Project or the Crystallography Open Database and relaxing it with the learned potential PET-OMat"}, "ground_state": {"method": "r²SCAN+rVV10", "program": "dft", "energy_above_hull_meV_per_atom": 0, "magnetic_order": "none"}, "notes_on_the_results": {"notes": ["Without the coupling, neither edge is a threefold level that lies clear of the other bands, so no split-off energy is given."]}, "run_times": {"this_property": ["r²SCAN single point, 2 runs (14 atoms): 6 s (18 k-points) and 18 s (100 k-points) on 4 vCPUs (Intel Xeon).", "r²SCAN single point with band energies, 2 runs (14 atoms, 18 k-points): 8 s (bands at 14 k-points) and 13 s (bands at 24 k-points) on 4 vCPUs (Intel Xeon).", "r²SCAN+SOC single point with band energies (14 atoms, 18 k-points, with a search for the band edges over many further k-points): 7 s on 16 vCPUs (Intel Xeon).", "Together these used 4.9 vCPU-minutes."]}}